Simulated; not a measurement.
{"material": "amorphous Ge₃₈In₁₀Se₅₂", "family": "infrared chalcogenide glasses", "design": {"base": "Se", "second": "Ge", "second_percent": 38, "third": "In", "third_percent": 10, "fourth": null, "fourth_percent": 0}, "nominal_atomic_percent": {"Ge": 38.0, "In": 10.0, "Se": 52.0}, "method": "One cell of this glass, which learned potentials quenched from the melt and DFT then relaxed. One cell's values scatter about the glass's. The melts were cooled under a load, which was chosen to bring six trial glasses near their measured densities. So fast a quench leaves more disorder than a real glass has, and the composition may really crystallise or unmix. VASP then calculated the cells in r²SCAN+rVV10 at one k-point, without spin. A cell counts as relaxed if no force is over 0.15 eV/Å. A learned potential proposes how the ions follow a strain or a field, and directions in which it slides are pinned. That can leave one cell's modulus a fifth too high. The moduli are Voigt's averages, an upper bound. Neighbours are counted within 0.4 Å of the sum of their covalent radii but not across four-membered rings, and their means are over the atoms. The mean bond length averages each kind of bond's median. The formation energy is from the elements' crystals and molecules, whose runs had their own cutoff and k-meshes, with no correction. The electrons' responses are plain r²SCAN's. The spectrum is of independent electrons on a finer mesh, with the empty bands raised by HSE06's shift. Tauc's line is fitted where α is 100,000 to 400,000 per cm. The index is at 1550 nm, from that spectrum alone. The index leaves out the defects' absorption, below the Tauc gap or under 0.25 eV in r²SCAN. A nearly gapless cell's index can be a fifth from the others'.", "check_against_measurements": {"summary": "Against measurements on chalcogenide films and glasses, this method's mean error, and its root-mean-square error in a change, were: density 3% low and 4% (32 cases, and 1 with no value); Young's modulus 14% low and 20% (32 cases); index 7% high and 11% (18 cases); dielectric constant κ 4% high and 24% (8 cases, and 2 with no value); Tauc gap 22% low and 29% (27 cases). Over amorphous materials of all sorts, they were 1% high and 2% for 50 bond lengths, and 1% high and 13% for 53 coordination numbers. Between like materials the Tauc gap did no better than predicting no change. There were too few cases to judge dielectric constant κ. No formation energy or thermal conductivity was compared.", "properties": {"density": {"bar": "met", "least_change_taken_as_resolved": "10%"}, "Young's modulus": {"bar": "missed, with an error in a change of 20%, against a bar of 13% and 44% for predicting no change", "least_change_taken_as_resolved": "22%"}, "refractive index": {"bar": "missed, with an error in a change of 11%, against a bar of 3.5% and 22% for predicting no change", "least_change_taken_as_resolved": "13%"}, "mean bond length": {"bar": "missed, with an error in a change of 2.7% among films, against a bar of 2% and 22% for predicting no change", "least_change_taken_as_resolved": "4%"}, "mean coordination number": {"bar": "missed, with an error in a change of 13% (15% among films), against a bar of 10% and 69% for predicting no change", "least_change_taken_as_resolved": "17%"}}, "failed": {"Tauc gap, between like materials": "an error in a change of 29%, against a bar of 9% and 24% for predicting no change"}}, "atoms_in_the_cell": {"Ge": 38, "In": 10, "Se": 52}, "density_g_per_cm3": 5.082, "youngs_modulus_gpa": 33.06, "mean_coordination": 3.0, "mean_bond_length_angstrom": 2.558, "formation_energy_ev_per_atom": -0.228, "static_dielectric_constant": 25.352, "refractive_index": 3.524, "tauc_gap_ev": 0.888, "bulk_modulus_gpa": 22.332, "shear_modulus_gpa": 13.19, "electronic_dielectric_constant": 11.661, "hse06_gap_between_levels_at_gamma_ev": 0.951, "failures": [], "structure_from_the_learned_potential": {"cubic_cell_side_angstrom": 13.787, "positions_angstrom": {"Ge": [[1.54, 7.27, 9.102], [8.345, 13.237, 5.013], [8.081, 2.594, 10.939], [8.511, 7.944, 5.668], [7.006, 9.767, 10.247], [0.866, 0.297, 7.313], [9.134, 2.288, 13.243], [6.023, 5.237, 3.507], [0.098, 5.287, 2.425], [1.433, 0.666, 4.166], [12.226, 7.057, 13.242], [0.241, 2.898, 3.99], [8.67, 9.689, 3.808], [4.488, 1.635, 2.264], [13.134, 10.99, 9.12], [13.775, 7.899, 7.163], [8.906, 2.816, 6.975], [4.572, 8.933, 10.211], [8.923, 10.208, 12.904], [4.345, 9.62, 3.019], [12.795, 3.258, 12.769], [1.323, 8.488, 5.08], [0.304, 8.947, 10.72], [5.592, 1.451, 13.701], [4.487, 3.742, 4.926], [9.8, 12.586, 10.211], [5.218, 11.506, 13.379], [12.059, 13.618, 0.074], [4.168, 6.149, 7.049], [8.771, 6.669, 1.501], [11.101, 4.516, 9.992], [6.582, 10.798, 2.887], [7.03, 5.94, 8.597], [10.113, 3.256, 4.581], [11.505, 7.404, 4.024], [5.834, 0.965, 7.676], [4.975, 7.292, 2.55], [4.896, 3.435, 10.27]], "In": [[13.367, 0.7, 10.519], [1.584, 1.488, 0.156], [10.191, 8.36, 9.533], [6.068, 10.487, 6.74], [11.539, 13.742, 3.444], [0.28, 11.17, 2.035], [2.927, 12.234, 9.353], [5.357, 5.499, 13.556], [1.074, 4.519, 5.987], [2.72, 8.309, 13.461]], "Se": [[11.944, 9.479, 7.509], [2.907, 10.332, 4.823], [4.027, 6.986, 11.499], [2.104, 0.867, 9.552], [2.242, 4.984, 8.374], [12.33, 7.1, 10.649], [10.653, 0.599, 12.076], [6.542, 7.922, 0.778], [0.191, 9.014, 13.199], [8.282, 6.085, 3.991], [8.312, 0.307, 7.247], [10.466, 4.359, 12.525], [1.221, 11.464, 7.56], [10.087, 8.846, 2.081], [6.215, 1.222, 10.217], [6.119, 12.303, 4.768], [3.179, 10.468, 1.116], [0.225, 5.314, 13.553], [3.18, 6.317, 1.253], [6.027, 8.177, 5.698], [11.905, 13.141, 8.747], [2.739, 6.534, 4.925], [11.45, 5.344, 2.636], [4.102, 3.289, 12.639], [12.082, 2.046, 5.39], [4.02, 13.58, 12.78], [13.645, 12.612, 4.545], [10.829, 10.604, 11.273], [8.212, 8.093, 11.463], [9.411, 6.159, 8.127], [7.042, 4.793, 10.929], [3.089, 3.502, 2.857], [6.818, 4.178, 1.495], [3.476, 8.507, 8.08], [11.173, 11.911, 1.357], [2.738, 13.639, 2.35], [8.34, 10.191, 8.302], [13.376, 3.319, 10.264], [3.068, 10.467, 11.262], [5.377, 12.193, 8.552], [13.752, 8.318, 3.088], [2.921, 0.573, 6.014], [12.531, 1.609, 1.586], [6.728, 3.802, 7.279], [12.647, 6.011, 6.349], [7.273, 11.705, 11.581], [9.839, 2.398, 9.266], [5.809, 1.788, 4.28], [6.83, 12.482, 1.256], [9.937, 11.487, 4.967], [0.193, 12.979, 12.618], [9.062, 1.057, 3.421]]}}, "structure_relaxed_by_dft": {"cubic_cell_side_angstrom": 13.784, "positions_angstrom": {"Ge": [[1.624, 6.995, 9.213], [8.293, 13.227, 5.082], [8.038, 2.522, 10.973], [8.652, 8.094, 5.799], [7.027, 9.705, 10.214], [0.803, 0.297, 7.356], [9.181, 2.289, 13.252], [6.134, 5.33, 3.572], [0.131, 5.256, 2.442], [1.416, 0.705, 4.134], [12.272, 7.025, 13.182], [0.233, 2.929, 3.852], [8.705, 9.74, 3.823], [4.51, 1.676, 2.297], [13.19, 10.971, 9.13], [0.052, 7.854, 7.333], [8.901, 2.754, 6.992], [4.596, 8.926, 10.18], [8.905, 10.159, 12.917], [4.475, 9.7, 2.947], [12.836, 3.183, 12.729], [1.363, 8.497, 5.224], [0.423, 8.912, 10.602], [5.615, 1.479, 13.687], [4.549, 3.842, 4.943], [9.59, 12.24, 9.943], [5.232, 11.484, 13.381], [11.884, 13.62, 0.047], [4.19, 5.89, 6.972], [8.875, 6.725, 1.568], [11.118, 4.512, 9.966], [6.688, 10.907, 2.797], [6.994, 5.975, 8.633], [10.071, 3.274, 4.62], [11.559, 7.478, 4.112], [5.709, 1.074, 7.645], [5.046, 7.341, 2.569], [4.849, 3.49, 10.329]], "In": [[13.142, 0.599, 10.509], [1.57, 1.449, 13.725], [10.223, 8.382, 9.561], [5.187, 10.437, 6.47], [11.488, 13.758, 3.459], [0.181, 11.337, 1.801], [2.998, 12.294, 9.383], [5.507, 5.506, 13.599], [1.04, 4.52, 5.856], [2.767, 8.286, 13.461]], "Se": [[12.009, 9.443, 7.537], [3.016, 10.428, 4.805], [4.12, 6.998, 11.518], [2.015, 0.857, 9.651], [2.292, 4.686, 8.218], [12.392, 7.065, 10.607], [10.498, 0.505, 12.014], [6.61, 7.95, 0.78], [0.246, 8.981, 13.079], [8.375, 6.199, 4.074], [8.184, 0.322, 7.302], [10.47, 4.336, 12.507], [1.269, 11.491, 7.562], [10.154, 8.877, 2.098], [6.112, 1.207, 10.242], [6.092, 12.349, 4.688], [3.1, 10.432, 1.169], [0.27, 5.255, 13.526], [3.278, 6.314, 1.277], [6.171, 8.136, 5.901], [11.839, 12.991, 8.621], [2.775, 6.566, 4.923], [11.503, 5.398, 2.72], [4.077, 3.366, 12.732], [12.101, 2.117, 5.364], [4.023, 13.593, 12.802], [13.662, 12.632, 4.485], [10.852, 10.564, 11.31], [8.207, 8.029, 11.475], [9.364, 6.225, 8.101], [7.056, 4.753, 10.998], [3.112, 3.527, 2.948], [6.932, 4.172, 1.602], [3.494, 8.365, 8.127], [10.969, 11.978, 1.405], [2.729, 13.712, 2.301], [8.436, 10.157, 8.335], [13.351, 3.233, 10.179], [3.094, 10.47, 11.251], [5.413, 12.135, 8.427], [0.016, 8.486, 3.235], [2.851, 0.68, 6.05], [12.356, 1.652, 1.502], [6.749, 3.831, 7.251], [12.663, 6.044, 6.356], [7.26, 11.658, 11.55], [9.808, 2.397, 9.267], [5.79, 1.831, 4.386], [6.907, 12.598, 1.164], [9.977, 11.58, 5.034], [0.057, 12.901, 12.635], [9.006, 1.096, 3.516]]}}, "run_times": ["melt and quench on a learned NEP in LAMMPS, and an anneal on PET-MAD-S 1.6, 6 runs (100 atoms): 767 to 816 s each on 4 vCPUs (Intel Xeon).", "r²SCAN+rVV10 relaxation in VASP, 6 runs (100 atoms): 419 to 1,007 s each on 16 vCPUs (AMD EPYC, Intel Xeon).", "r²SCAN response to a field in VASP, 4 runs (100 atoms): 1,548 to 4,088 s each on 16 vCPUs (AMD EPYC).", "r²SCAN+rVV10 force constants in VASP, 4 runs (100 atoms): 353 to 699 s each on 16 vCPUs (AMD EPYC, Intel Xeon).", "r²SCAN+rVV10 elastic constants in VASP, 6 runs (100 atoms): 676 to 1,007 s each on 16 vCPUs (AMD EPYC, Intel Xeon).", "HSE06 levels in VASP, 4 runs (100 atoms): 145 to 187 s each on 16 vCPUs (AMD EPYC, Intel Xeon).", "r²SCAN optical spectrum in VASP, 4 runs (100 atoms): 354 to 634 s each on 16 vCPUs (AMD EPYC, Intel Xeon)."]}